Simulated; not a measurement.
{"formula": "BaSm2Se4", "space_group": "Pnma", "property": "effective masses", "method": {"name": "r²SCAN+rVV10 without spin–orbit coupling or phonons, as the bare bands' conductivity masses, averaged over each edge's carriers at 300 K", "program": "Our DFT code and BoltzTraP2 26.3.1", "known_error": "We have no test with 4f electrons in the core, and in our tests against HSE06 with spin–orbit coupling, r²SCAN's mean masses were 8% off for the electrons of 12 semiconductors and 13% off for the holes of nine, which were mostly too light."}, "notes": ["A carrier's mass is the harmonic mean over directions.", "The distance to the next band is the least at one k-point, among the states within 0.1 eV of the edge.", "Real 4f levels, which are left out, can lie within the gap, and then take the place of a band edge.", "The remaining notes are on the crystal's structure and ground state.", "Sm is calculated as trivalent, with its 4f electrons held in the core, so their moment and levels are left out. Its PAW file is pslibrary's, regenerated with an added f projector that was set by agreement with VASP.", "Sm's empty 4f level may really lie below the conduction band, and narrow the gap.", "The gap in r²SCAN+rVV10 is typically 20 to 30% too narrow, by our tests."], "caution": "The crystal's structure or ground state is in some doubt; see the notes after the results.", "values": {"electron_mass_mₑ": 0.51, "electron_masses_by_direction_mₑ": {"along b": 0.31, "along c": 0.61, "along a": 1.1}, "electron_density_of_states_mass_mₑ": 0.57, "effective_density_of_conduction_states_at_300_K_per_cm3": 1.1e+19, "conduction_bottom_at": "Γ", "distance_to_the_next_conduction_band_eV": 0.22, "hole_mass_mₑ": 0.79, "hole_masses_by_direction_mₑ": {"along a": 0.39, "along c": 1.4, "along b": 2.0}, "hole_density_of_states_mass_mₑ": 1.1, "effective_density_of_valence_states_at_300_K_per_cm3": 3.1e+19, "valence_top_at": "Γ", "distance_to_the_next_valence_band_eV": 0.03}, "structure": {"cell": {"a": 12.771, "b": 4.26, "c": 15.315}, "sites": [["Ba", "4c", 0.2438, 0.25, 0.1624], ["Sm", "4c", 0.0722, 0.25, 0.3927], ["Sm", "4c", 0.0772, 0.25, 0.8984], ["Se", "4c", 0.0823, 0.25, 0.5801], ["Se", "4c", 0.2905, 0.25, 0.8292], ["Se", "4c", 0.3687, 0.25, 0.5237], ["Se", "4c", 0.4804, 0.25, 0.2826]], "relaxed_in": "r²SCAN+rVV10", "starting_structure": "a calculated one from the Materials Project"}, "ground_state": {"method": "r²SCAN+rVV10", "program": "our DFT code", "energy_above_hull_meV_per_atom": 0, "magnetic_order_without_4f_moments": "none"}, "notes_on_the_results": {"notes": ["The remaining notes are on the crystal's structure and ground state.", "Learned potentials relaxed some other structures of this formula and put them higher, and DFT didn't calculate them, so one may still be lower."]}, "run_times": {"this_property": ["Our DFT code, r²SCAN+rVV10 single point with band energies, 6 runs (28 atoms, 12 k-points): from 23 s (bands at 24 k-points) to 3.4 min (bands at 320 k-points) on 16 vCPUs (AMD EPYC), summing to 11 min.", "Our DFT code, r²SCAN+rVV10 single point with band energies (28 atoms, 12 k-points, bands at 1 k-point): 31 s on 4 vCPUs (AMD EPYC).", "BoltzTraP2, band interpolation and Boltzmann transport (28 atoms, 11 bands, 470 irreducible k-points): 9 s on 4 vCPUs (AMD EPYC).", "Together these used 3.1 vCPU-hours."]}}